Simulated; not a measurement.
{"formula": "Al", "space_group": "Fm-3m", "property": "relaxed structure and ground state", "method": {"name": "vdW-DF-cx", "program": "VASP 6.6.1", "in_general": "The crystal is relaxed with density functional theory in VASP, a plane-wave PAW code, using vdW-DF-cx, a nonlocal van der Waals functional, with spin. DFT starts from a learned potential's guess (PET-MAD or PET-OMat) where that lies near the starting structure, and from the starting structure too where the guess goes far. A few collinear magnetic orders are tried wherever a moment survives, and the relaxation keeps the starting symmetry unless such an order lowers it. All this is at 0 K, for perfectly ordered crystals, without zero-point energy, spin–orbit coupling or a Hubbard U. VASP gives the energies, forces and stresses, and our own optimiser moves the atoms and the cell, with the stress corrected for the finite cutoff."}, "structure": {"cell": {"a": 4.029}, "sites": [["Al", "4a", 0, 0, 0]], "relaxed_in": "vdW-DF-cx", "starting_structure": "a measured one from the Crystallography Open Database", "before_relaxation": {"space_group": "Fm-3m", "cell": {"a": 4.05}, "sites": [["Al", "4a", 0, 0, 0]]}}, "values": {"volume_Å3_per_atom": 16.35, "density_g_per_cm3": 2.74, "formation_energy_eV_per_atom": 0.0, "band_gap_eV": 0.0, "magnetic_order": "none"}, "measured": ["Measured at 298 K: a = 4.050 Å (Straumanis, Journal of Applied Physics, 1949; COD 9012002). The relaxed volume is 1.6% smaller."], "notes_on_the_results": {"notes": ["Relaxed Al: space group Fm-3m, 1 atom in the primitive cell, 16.35 Å³ per atom, 2.74 g/cm³", "Neighbours: Al has 12 Al at 2.85 Å [cuboctahedron].", "Formation energy: 0.000 eV per atom, from fcc Al (space group Fm-3m).", "Magnetism: no moments survive from a start with parallel spins.", "Band gap (vdW-DF-cx): none, so it is a metal. The density of states at the Fermi level, averaged over about 0.1 eV, is 0.39 per eV per atom."]}, "run_times": {"this_calculation": ["VASP, vdW-DF-cx single point (1 atom, 7×7×7 k-mesh, spin-polarised, light settings): 10 s on 16 vCPUs (AMD EPYC).", "The learned potential PET-OMat, finite-difference Hessian to precondition DFT's relaxation, 2 runs (1 atom): 10 to 11 s each on 4 vCPUs (AMD EPYC).", "VASP, vdW-DF-cx relaxation, 2 runs (1 atom, 3 steps): 16 s (14×14×14 k-mesh) and 21 s (19×19×19 k-mesh) on 16 vCPUs (AMD EPYC).", "VASP, vdW-DF-cx single point with band energies (1 atom, 14×14×14 k-mesh, bands at 199 k-points): 12 s on 16 vCPUs (AMD EPYC).", "Together these used 17 vCPU-minutes."]}}